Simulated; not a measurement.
{"material": "amorphous Y₀.₉La₀.₁O₁.₅ on Si₃Ge", "family": "amorphous insulators on silicon, germanium and other cubic channels", "design": {"channel": "Si3Ge", "host": "Y", "guest": "La", "share": 0.1, "nitrogen": 0}, "what": "one cell of amorphous Y₀.₉La₀.₁O₁.₅", "formula": "La4Y36O60", "method": "Quenched from the melt with the learned potential PET-MAD, which also gave the vibrations, and relaxed with its cell in r²SCAN (our DFT code). The gap with vibrations is from one snapshot, so its difference from the gap at rest is noisy. A gap is at Γ. It passes over one filled level for every 20 anions, and up to as many empty ones that are spread over fewer than ten atoms. The optical permittivity is from r²SCAN in VASP.", "check_against_measurements": {"summary": "This method failed its check, against internal photoemission from one group on 12 channels and photoemission from seven groups on silicon. Between channels, a change in the insulator's conduction edge over the channel's valence edge was 0.68 eV off (root mean square), where 0.5 was allowed and predicting no change gives 0.70. A change of insulator was 0.69 eV off for electrons, against 0.64, and 0.87 for holes, against 0.92. Without silica, both were about twice as far off as predicting no change. Against internal photoemission, the conduction edges of insulators other than silica lay 0.5 eV too low on silicon, on average, and 0.5 eV too high on germanium. Barriers for holes were 0.7 eV too high on average, and Al₂O₃'s and HfO₂'s on silicon 0.9 to 2.3 eV too high. Nine of the alloy channels weren't compared, SiGe among them. The channel's gap, which the barrier for electrons subtracts, is unchecked, as are the density, the permittivity and the bonds.", "properties": {}}, "caveats": ["By our own rule, a cell is partly crystallised if its cations' strongest Bragg peak is over half a perfect crystal's. Glassy ones have 0.15 to 0.4 of it, and some lie between.", "The hybrid's gaps of these glasses can miss those of real films by about 2 eV either way. Silica's is 9.9 eV against a measured 8.9 (Afanas'ev and Stesmans, 2000)."], "quench_ps": 13.8, "partly_crystallised": false, "density_g_cm3": 5.033, "optical_permittivity_zz": 3.782, "gap_ev": {"r2scan": 4.009, "hse06": 4.988, "dielectric_dependent_pbe0": 5.849, "dielectric_dependent_pbe0_with_vibrations": 5.696}, "cations": {"La": {"anions_around": 5.75, "median_bond_angstrom": 2.431}, "Y": {"anions_around": 6.167, "median_bond_angstrom": 2.282}}, "largest_force_left_ev_angstrom": 0.052, "structure_from_learned_potential": {"lattice_angstrom": [[11.59, 0.0, 0.0], [0.0, 11.59, 0.0], [0.0, 0.0, 11.59]], "sites_fractional": [["La", 0.8061, 0.6731, 0.7445], ["Y", 0.9132, 0.6707, 0.3935], ["La", 0.948, 0.1838, 0.1864], ["Y", 0.2093, 0.0986, 0.784], ["Y", 0.1493, 0.6454, 0.1956], ["O", 0.6503, 0.5423, 0.827], ["O", 0.8754, 0.8746, 0.7165], ["Y", 0.8311, 0.8957, 0.5299], ["O", 0.698, 0.1607, 0.7085], ["O", 0.2216, 0.7715, 0.3196], ["O", 0.4777, 0.7286, 0.5497], ["O", 0.5262, 0.1747, 0.4956], ["O", 0.0703, 0.9694, 0.8495], ["Y", 0.8197, 0.4547, 0.9848], ["O", 0.4177, 0.986, 0.739], ["O", 0.1513, 0.1171, 0.3982], ["O", 0.3865, 0.9655, 0.4218], ["O", 0.0009, 0.4227, 0.9462], ["Y", 0.1675, 0.8947, 0.9963], ["O", 0.754, 0.7515, 0.2978], ["Y", 0.6306, 0.6478, 0.4432], ["O", 0.0091, 0.6724, 0.7167], ["La", 0.4087, 0.3908, 0.2286], ["O", 0.5581, 0.0937, 0.9239], ["Y", 0.4912, 0.6097, 0.7087], ["O", 0.2465, 0.5186, 0.3056], ["Y", 0.3256, 0.1446, 0.4721], ["Y", 0.5099, 0.376, 0.512], ["O", 0.2279, 0.746, 0.5819], ["O", 0.3327, 0.3268, 0.4222], ["O", 0.7292, 0.8306, 0.0725], ["O", 0.6104, 0.5257, 0.5915], ["O", 0.3567, 0.8215, 0.0545], ["Y", 0.4568, 0.9322, 0.9169], ["O", 0.4728, 0.7584, 0.8311], ["Y", 0.3377, 0.649, 0.4283], ["Y", 0.5132, 0.1506, 0.7428], ["Y", 0.3645, 0.8791, 0.594], ["O", 0.5482, 0.9202, 0.2068], ["O", 0.2945, 0.0405, 0.9494], ["Y", 0.5262, 0.4349, 0.9584], ["O", 0.1975, 0.2771, 0.8498], ["O", 0.5038, 0.3409, 0.7158], ["O", 0.79, 0.5258, 0.3925], ["O", 0.4813, 0.5827, 0.0652], ["Y", 0.1826, 0.3806, 0.0043], ["Y", 0.8843, 0.4158, 0.5063], ["Y", 0.6788, 0.1921, 0.0462], ["O", 0.696, 0.9825, 0.4253], ["O", 0.5495, 0.4737, 0.3542], ["Y", 0.0286, 0.354, 0.7706], ["O", 0.8719, 0.4454, 0.6993], ["O", 0.5827, 0.3489, 0.129], ["Y", 0.3509, 0.6631, 0.9466], ["O", 0.8808, 0.6329, 0.9305], ["O", 0.9703, 0.2848, 0.4001], ["O", 0.1145, 0.3477, 0.5893], ["O", 0.9936, 0.8362, 0.4641], ["O", 0.0371, 0.5363, 0.466], ["Y", 0.8701, 0.7125, 0.101], ["Y", 0.7192, 0.1496, 0.5251], ["Y", 0.7552, 0.9384, 0.2309], ["O", 0.4022, 0.1678, 0.2557], ["O", 0.8527, 0.1163, 0.0106], ["O", 0.139, 0.2612, 0.1474], ["O", 0.4727, 0.7063, 0.306], ["Y", 0.0447, 0.1568, 0.5482], ["Y", 0.0684, 0.6254, 0.9004], ["Y", 0.1427, 0.581, 0.6176], ["Y", 0.0815, 0.8489, 0.6964], ["O", 0.1586, 0.4968, 0.7821], ["O", 0.0548, 0.7581, 0.0598], ["O", 0.0159, 0.1708, 0.739], ["O", 0.7781, 0.714, 0.5473], ["O", 0.8856, 0.073, 0.5635], ["O", 0.3283, 0.1952, 0.6599], ["O", 0.7318, 0.5695, 0.1196], ["O", 0.3407, 0.5158, 0.5839], ["O", 0.204, 0.5651, 0.0338], ["Y", 0.3074, 0.3772, 0.722], ["Y", 0.3698, 0.8688, 0.2429], ["La", 0.8753, 0.0543, 0.8189], ["Y", 0.2872, 0.1446, 0.114], ["O", 0.7147, 0.3316, 0.524], ["O", 0.8286, 0.3347, 0.1352], ["O", 0.6958, 0.3309, 0.9103], ["O", 0.7011, 0.1264, 0.2278], ["O", 0.2102, 0.9778, 0.178], ["O", 0.1814, 0.9985, 0.6159], ["Y", 0.6919, 0.3822, 0.7222], ["Y", 0.5458, 0.0685, 0.3261], ["O", 0.3929, 0.5085, 0.8413], ["Y", 0.1475, 0.3796, 0.3982], ["Y", 0.712, 0.4308, 0.2458], ["Y", 0.594, 0.7136, 0.1509], ["Y", 0.1027, 0.941, 0.339], ["O", 0.9417, 0.9849, 0.2505], ["O", 0.9749, 0.6166, 0.2295], ["O", 0.1967, 0.7634, 0.855], ["O", 0.3607, 0.3244, 0.0422]]}, "structure_after_r2scan": {"lattice_angstrom": [[11.601, 0.056, -0.096], [0.056, 11.888, 0.146], [-0.096, 0.146, 11.286]], "sites_fractional": [["La", 0.7985, 0.682, 0.741], ["Y", 0.9413, 0.6845, 0.4023], ["La", 0.9678, 0.2138, 0.1933], ["Y", 0.2006, 0.0948, 0.7806], ["Y", 0.1544, 0.653, 0.1885], ["O", 0.6455, 0.5389, 0.8211], ["O", 0.8223, 0.8774, 0.7217], ["Y", 0.8287, 0.8983, 0.5259], ["O", 0.7041, 0.1909, 0.6785], ["O", 0.2061, 0.7704, 0.3354], ["O", 0.4902, 0.7096, 0.5615], ["O", 0.5328, 0.1635, 0.4939], ["O", 0.0593, 0.9636, 0.835], ["Y", 0.8126, 0.4621, 0.9875], ["O", 0.478, 0.9637, 0.7393], ["O", 0.1544, 0.0963, 0.421], ["O", 0.3931, 0.9596, 0.4209], ["O", 0.9904, 0.4133, 0.9434], ["Y", 0.1559, 0.8864, 0.9941], ["O", 0.92, 0.8348, 0.2785], ["Y", 0.6286, 0.6428, 0.439], ["O", 0.002, 0.6773, 0.7168], ["La", 0.3965, 0.3925, 0.2215], ["O", 0.5763, 0.1088, 0.9178], ["Y", 0.4934, 0.568, 0.6943], ["O", 0.2544, 0.5288, 0.3088], ["Y", 0.3276, 0.1398, 0.4719], ["Y", 0.5228, 0.3596, 0.4945], ["O", 0.2477, 0.7408, 0.5904], ["O", 0.3386, 0.3261, 0.4401], ["O", 0.713, 0.8243, 0.1368], ["O", 0.6266, 0.505, 0.5764], ["O", 0.2836, 0.7711, 0.0923], ["Y", 0.4742, 0.9535, 0.9411], ["O", 0.4945, 0.7693, 0.9577], ["Y", 0.3397, 0.6517, 0.4305], ["Y", 0.5267, 0.1416, 0.7243], ["Y", 0.3853, 0.8763, 0.5997], ["O", 0.4525, 0.9872, 0.1427], ["O", 0.2926, 0.024, 0.942], ["Y", 0.5139, 0.4174, 0.9562], ["O", 0.1936, 0.2688, 0.8431], ["O", 0.5031, 0.3489, 0.7], ["O", 0.7904, 0.5577, 0.3725], ["O", 0.4582, 0.5496, 0.0742], ["Y", 0.186, 0.3784, 0.9917], ["Y", 0.8737, 0.4319, 0.4848], ["Y", 0.6852, 0.1985, 0.0575], ["O", 0.694, 0.9703, 0.4066], ["O", 0.5363, 0.4856, 0.3473], ["Y", 0.0259, 0.346, 0.763], ["O", 0.8703, 0.4254, 0.6771], ["O", 0.578, 0.3445, 0.1332], ["Y", 0.3411, 0.6554, 0.9514], ["O", 0.8687, 0.6351, 0.9318], ["O", 0.986, 0.3102, 0.3926], ["O", 0.1325, 0.3309, 0.5934], ["O", 0.01, 0.8462, 0.5068], ["O", 0.0426, 0.5394, 0.4827], ["Y", 0.8666, 0.7132, 0.1185], ["Y", 0.7227, 0.1491, 0.4757], ["Y", 0.7942, 0.9741, 0.2235], ["O", 0.3907, 0.1779, 0.2727], ["O", 0.8466, 0.0908, 0.0662], ["O", 0.1564, 0.2641, 0.1455], ["O", 0.4787, 0.726, 0.2994], ["Y", 0.0211, 0.1652, 0.5189], ["Y", 0.0561, 0.6214, 0.903], ["Y", 0.1509, 0.5894, 0.6332], ["Y", 0.1029, 0.8444, 0.6874], ["O", 0.1517, 0.4858, 0.7877], ["O", 0.039, 0.754, 0.0479], ["O", 0.0152, 0.167, 0.7224], ["O", 0.7825, 0.7196, 0.5275], ["O", 0.8691, 0.0698, 0.5751], ["O", 0.3411, 0.1795, 0.6695], ["O", 0.7215, 0.5729, 0.1207], ["O", 0.3273, 0.5154, 0.5781], ["O", 0.1951, 0.5549, 0.0324], ["Y", 0.302, 0.36, 0.7054], ["Y", 0.3443, 0.8651, 0.2417], ["La", 0.8687, 0.0523, 0.79], ["Y", 0.2986, 0.1326, 0.1133], ["O", 0.72, 0.3288, 0.4348], ["O", 0.8216, 0.3374, 0.1387], ["O", 0.6985, 0.3329, 0.9133], ["O", 0.6817, 0.1337, 0.2446], ["O", 0.1859, 0.9811, 0.1756], ["O", 0.2274, 0.9733, 0.6386], ["Y", 0.6967, 0.3735, 0.7245], ["Y", 0.5287, 0.0537, 0.31], ["O", 0.3844, 0.506, 0.8365], ["Y", 0.1602, 0.3998, 0.4151], ["Y", 0.7003, 0.4278, 0.2519], ["Y", 0.5716, 0.6965, 0.1213], ["Y", 0.0809, 0.9377, 0.3429], ["O", 0.9329, 0.066, 0.3326], ["O", 0.9811, 0.6092, 0.2339], ["O", 0.1959, 0.7521, 0.851], ["O", 0.3643, 0.312, 0.0298]]}, "run_times": ["r²SCAN and HSE06 on the channel's crystal in our DFT code (8 atoms): 120 s on 16 vCPUs (Intel Xeon).", "melt, quench and vibrations of the glass with PET-MAD, 6 runs (100 atoms): 885 to 1,551 s each on 4 vCPUs (AMD EPYC, Intel Xeon).", "r²SCAN relaxation of the glass in our DFT code, 6 runs (100 atoms): 104 to 495 s each on 16 vCPUs (AMD EPYC, Intel Xeon).", "levels of the glass in our DFT code, once with HSE06 and twice with dielectric-dependent PBE0, 6 runs (100 atoms): 211 to 516 s each on 16 vCPUs (AMD EPYC, Intel Xeon).", "melt and quench of the insulator on the channel with PET-MAD, 10 runs (214 atoms): 561 to 1,478 s each on 16 vCPUs (AMD EPYC, Intel Xeon).", "r²SCAN relaxation of the stack in our DFT code, 10 runs (214 atoms): 145 to 557 s each on 16 vCPUs (AMD EPYC, Intel Xeon)."]}